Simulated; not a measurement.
{"formula": "SrScGa", "space_group": "P4/nmm", "property": "electric field gradients and quadrupole couplings", "method": {"name": "r²SCAN", "program": "dft", "known_error": "In our tests on 74 crystals, 83 quadrupole couplings of various elements lay typically 10% from the measured ones, and within 25% four times in five, though small ones can be far off."}, "notes": ["The gradients are for atoms at rest. Vzz is the tensor's principal value of largest size. A coupling is the size of eQVzz/h, for the isotope's tabulated quadrupole moment Q (Stone, IAEA, INDC(NDS)-0833, 2021).", "The remaining notes are on the crystal's structure and ground state.", "In an intermetallic compound, boride, carbide or silicide of a transition metal, the gap in r²SCAN can be too wide as well as too narrow."], "structure": {"origin_choice": 2, "cell": {"a": 4.881, "c": 7.221}, "sites": [["Sr", "2c", 0.25, 0.25, 0.3605], ["Sc", "2a", 0.75, 0.25, 0], ["Ga", "2c", 0.25, 0.25, 0.8073]], "relaxed_in": "r²SCAN", "starting_structure": "a calculated one from the Alexandria database"}, "values": {"sites": {"Sr": {"Vzz_1e21_V_per_m2": -0.49, "asymmetry": 0.0, "isotope": "87Sr", "quadrupole_coupling_size_MHz": 3.64, "highest_NQR_line_MHz": 0.606}, "Sc": {"Vzz_1e21_V_per_m2": 2.88, "asymmetry": 0.0, "isotope": "45Sc", "quadrupole_coupling_size_MHz": 15.3, "highest_NQR_line_MHz": 3.28}, "Ga": {"Vzz_1e21_V_per_m2": 5.76, "asymmetry": 0.0, "Vzz_axis": "along c", "isotope": "69Ga", "quadrupole_coupling_size_MHz": 23.8, "highest_NQR_line_MHz": 11.9}}}, "ground_state": {"method": "r²SCAN", "program": "dft", "energy_above_hull_meV_per_atom": 8, "magnetic_order": "none"}, "notes_on_the_results": {"notes": ["By Löwdin's projections, Ga's p orbital along the axis of Vzz holds 0.93 electrons, and the two across it 1.04 each on average. These counts move charge from anions to cations, so they compare only between sites with like neighbours, and to about 0.03 electron. In our tests an imbalance of under 0.2 electron followed the gradient poorly."]}, "run_times": {"this_property": ["r²SCAN single point with electric field gradients (6 atoms, 216 k-points): 7 s on 4 vCPUs (AMD EPYC).", "r²SCAN single point (6 atoms, 216 k-points): 7 s on 4 vCPUs (AMD EPYC).", "Together these used 56 vCPU-seconds."]}}